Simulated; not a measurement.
{"film": "amorphous In–W–Zn oxide (In:W:Zn = 3:1:2)", "defect": "one H in an oxygen vacancy", "series": "Single H atoms in oxygen vacancies in amorphous In–W–Zn oxide (In:W:Zn = 3:1:2), from site to site", "method": "Plane-wave PAW DFT in our DFT code, at the one k-point (¼, ¼, ¼) and at the film's own fixed lattice. r²SCAN found the structures, with the middle of a smooth cutoff at 330 eV in the searches and then at 540 eV. HSE06, DD-PBE0 and HISS are single points at those structures, at 510 eV. DD-PBE0 has 1/ε∞ = 0.254 of exact exchange, by the film's calculated ε∞, and HISS is a double range-separated hybrid. An even number of electrons was relaxed without spin, and then tested for a lower magnetic state in r²SCAN, but in the hybrids' single points only at saddles with a narrow gap, and where W has about a fifth or more of r²SCAN's highest filled level. \"HSE06, relaxed\" is no single point, but has each structure converged again in HSE06. At each charge DFT relaxed starting structures about the site, and for a full shell that stayed there a learned potential proposed more. The lowest form at the site was taken, which needn't be the lowest in the cell. Where hops were searched, it then settled, step by step, into any lower minimum that it reaches with its electrons kept, either over less than 0.2 eV or, if that minimum is no hop away, by a way no higher than its lowest hop. Values are for the settled form unless they say otherwise. No search was made for single electrons on one or two W ions, which r²SCAN may not hold. Only forms with the H on metal were searched, and a hydroxyl beside trapped electrons may lie lower, as one did by 1.1 eV in r²SCAN in a cell of amorphous SnO₂. Further electrons count as the defect's if a metal within 4.2 Å of the H has a good share of them, so their trap may be a new bond beside it. Some starts at −1 moved metals, an O or the H by 1 to 3 Å to make room for one, and how fast such a form arises is unknown. The learned potential followed up only the first round of those starts, and only where that gave a new or lower form. A formation energy has the Fermi level at the conduction edge, counts O from ½O₂ and H from ½H₂ at rest, and has Kumagai and Oba's correction for a charge's images. A level (q/q′) is the Fermi level at which those charges tie. Levels are counted from the same method's conduction edge in the perfect cell, with its atoms at rest, so a negative one is in the gap and a positive one in the band. That edge is at Γ, from a 2×2×2 mesh. Electrons that spread over more than a quarter of the atoms are the band's, and give no value. Atoms' shares and charges, lengths and harmonic wavenumbers are r²SCAN's. A free energy adds the ideal gas and three modes for each atom that comes or goes, and no other change in the film's vibrations or edges. To see whether the glass itself had relaxed, each full shell's form was undone, with any missing O put back in the best of up to 25 holes. A form one hop away wasn't, and may include such a gain. It's the end of one of the lowest few hops, and others may end lower. A metal counts as bonded to O and to H within 2.65 and 2.45 Å for In, 2.55 and 2.25 Å for W and 2.5 and 2.25 Å for Zn. A bond to O is broken or made if it passes that by 0.15 Å on both sides. Coordinates are in Å from the O, the vacant site, the H or the middle of two H.", "film's_making": "The film is modelled by 6 cubic and periodic cells of 155 atoms, with no surface and no hydrogen of their own. They're fully oxidised (In at +3, W at +6, Zn at +2), so no cation dopes them, and they have no carriers. A learned potential cooled each from a melt, at 30 K/ps from 1,900 to 700 K, at no pressure. Its cations began mixed at random, and cells so small can't show whether they would separate. r²SCAN relaxed the cells to zero pressure, though a cube keeps a shear stress, mostly of 1 to 2 GPa, and aged them: it put a vacancy (neutral, and +2) or a proton at each O, or a hydride beside each metal atom, relaxed, undid that and relaxed again, and kept forms that were over 0.04 eV lower with no O–O or metal–metal bond. A wider search can still find lower ones. A sputtered or ALD film isn't made so, and its structure may differ.", "known_errors": "A random sample of defects was repeated, across some tens of amorphous oxides of In or Sn with various other cations. At the same structures, 34 r²SCAN levels differed in VASP by 0.03 eV, and 70 formation energies by 0.05 (root mean squares; 2 and 4% of the gap). From each method's conduction edge, 136 levels lay on average 0.53 eV higher in r²SCAN than in the RPA with G₀W₀'s edge, and 0.38 higher in HSE06 (20 and 14% of G₀W₀'s gap). DD-PBE0's and HISS's differed from the RPA's by 2 and 4% of it (root mean squares), though their gaps are 19 and 23% wider. None of those was a one-electron level, or that of a hydroxyl's own search. The following tests are of the same methods in amorphous In–Ga–Zn oxides, and not in this film. At 34 sites r²SCAN's search was repeated with twice the effort and another seed. Of their 60 forms, 49 kept their energy within 0.05 eV. Seven came out lower, by up to 0.4 eV (about 30% of r²SCAN's gap), and four higher, by up to 0.75. Forms in five compositions were relaxed again in cells eight times as large, in r²SCAN at the lower cutoff and with no new search. Some bare vacancies then gave their electrons to the band, and fell by 0.4 to 1.5 eV (30% of r²SCAN's gap or more), so the small cell can hold forms that a film wouldn't. They were all three neutral ones whose filled level lay within 0.3 eV of the conduction edge, three of 13 from there to 0.7, and seven of nine at +1 within 0.6, but none of 13 deeper forms. With electrons kept at the defect, 39 levels moved by 0.05 eV (root mean square; 4% of that gap), and 81 formation energies by 0.06, but 20 others, in which more than five atoms move over 0.5 Å, by 0.18 (15%). Those tests were made before starts that rearrange the film were added at −1. With about twice the starts, that form's energy then stayed within 0.05 eV at 11 of 16 sites, fell at two, by up to 0.7 eV (about half of r²SCAN's gap), and rose at three, by up to 0.5. In cells eight times as large, 20 forms with two electrons trapped beside one H were relaxed again too. Five of the nine whose filled level lay over r²SCAN's conduction edge or within 0.3 eV of it gave them to the band, but none of 11 deeper ones. With their electrons kept, their levels moved by 0.05 eV (root mean square; 3% of r²SCAN's gap).", "lab_check": "Nothing that this method gives for defects in this film has been checked against measurements. Against six measured amorphous oxides with Sn or Mg, HSE06's gaps were on average 31% too narrow, and HISS's and DD-PBE0's 12 and 15% off (root mean squares). What follows is of the same method in oxides of In, Ga and Zn alone. We found no measured thermodynamic level or formation energy of this defect in an amorphous film, so those and their trends with composition are unchecked. In crystalline ZnO, r²SCAN makes H on an O site a shallow donor, as is observed. Five of hydrogen's harmonic wavenumbers in crystalline ZnO and In₂O₃ were 5.3% from measured ones in r²SCAN (root mean square, with the stretches' anharmonicity taken out), which just misses our bar of 5%. This defect's two were 8% low and 5% high. HSE06's gap of amorphous InGaZnO₄ is 21% under measured ones, and DD-PBE0's and HISS's are 8 to 9% over.", "cell": {"atoms": "In30 W10 Zn20 O95", "side_Å": 12.83, "film's_density_g/cm³": 6.67}, "site": "cell 1, site 86 (In3), an O that was chosen at random, apart from its cell's others", "that_O_in_the_perfect_film": {"its_metals_(and_how_many_O_each_has)": "In at 2.05 Å (5 O), In at 2.06 Å (6 O), In at 2.10 Å (6 O)", "Bader_charge_e": -1.27, "electron's_potential_energy_over_the_mean_at_O_eV": 0.66, "atoms_within_3.5_Å_xyz": "O 0.00 0.00 0.00; In 0.57 -1.81 0.77; In -1.33 1.22 0.99; In 0.57 1.24 -1.60; O 0.56 1.81 1.92; O -0.69 2.62 -0.61; O 0.35 -2.52 -1.27; O -0.82 -0.04 -2.79; O 2.17 -0.07 -2.22; O 1.08 -1.20 2.76; O -2.15 -0.31 2.37; O -3.13 0.79 0.00; Zn 0.61 -1.41 -2.95"}, "cell's_gap_eV": {"r²SCAN": 1.93, "HSE06": 3.01, "DD-PBE0": 3.77, "HISS": 3.9, "HSE06, relaxed": 3.03}, "calculated_static_permittivity_in_the_correction": 18.7, "charges": [{"charge": "+1", "starting_structures": "27", "hydrogen_is": "H on metal", "hydrogen": [{"nearest_O_Å": 2.592, "its_metals": "In at 1.88 Å (4 O), In at 1.96 Å (5 O)", "Bader_charge_e": -0.46}], "from_the_chosen_site_Å": 0.39, "film's_change": {"furthest_move": "O by 0.28 Å"}, "atoms_within_3.5_Å_xyz": "H 0.00 0.00 0.00; In 0.75 -1.60 0.62; In -1.11 1.42 0.78; O 0.89 1.91 1.51; O 0.54 -2.22 -1.45; In 0.85 1.70 -1.98; O -0.42 2.74 -0.78; O -1.93 -0.06 2.17; O -0.57 0.31 -2.87; O 1.26 -0.95 2.57; O -2.88 0.99 -0.22; O 2.36 0.27 -2.35; Zn 0.79 -1.11 -3.15; O -0.41 -3.05 1.65", "H's_wavenumbers_cm⁻¹": [1476, 842, 572], "formation_energy_eV": {"r²SCAN": 3.49, "HSE06": 3.52, "DD-PBE0": 3.88, "HISS": 4.16, "HSE06, relaxed": 3.53}, "of_which_the_images'_correction_in_r²SCAN_eV": 0.08, "a_lower_form_one_hop_away": {"hop": "from H on metal to a hydroxyl", "barrier_in_r²SCAN_eV": 1.3, "formation_energy_eV": {"r²SCAN": 2.51, "HSE06": 2.36, "DD-PBE0": 2.72, "HISS": 3.02, "HSE06, relaxed": 2.37}}, "to_add_for_a_free_energy_eV": {"for its O, against 0.2 bar of O₂": {"100 °C": -0.39}, "for its H, against 0.05 bar of H₂": {"100 °C": 0.29}, "note": "Those two gases can't be in equilibrium together. In H₂, water sets a far lower potential for O, which wasn't calculated."}}, {"charge": "0", "starting_structures": "10, of which 3 gave electrons to the conduction band", "hydrogen_is": "H on metal", "hydrogen": [{"nearest_O_Å": 2.55, "its_metals": "In at 1.85 Å (4 O), In at 2.07 Å (4 O)", "Bader_charge_e": -0.45}], "trapped_electrons": {"of_the_highest_filled_level": "In with 4 O has 35% (and gains 0.55 e), W with 6 O has 5% (and gains 0.02 e)", "closest_of_those_metals": "In–W at 3.25 Å, against 3.18 in the perfect film"}, "from_the_chosen_site_Å": 0.39, "film's_change": {"furthest_move": "O by 0.69 Å", "move_over_0.5_Å": "2 O", "bonds_made": "1 Zn–O"}, "trapped_electrons'_Kohn–Sham_level_eV": {"r²SCAN": -0.37, "HSE06": -0.89, "DD-PBE0": -1.59, "HISS": -1.37, "HSE06, relaxed": -0.92}, "formation_energy_eV": {"r²SCAN": 3.92, "HSE06": 3.7, "DD-PBE0": 3.72, "HISS": 3.99, "HSE06, relaxed": 3.7}}, {"charge": "−1", "starting_structures": "66, of which 18 gave electrons to the conduction band, 1 trapped their charge elsewhere in the film and 1 went to another place or bonding", "hydrogen_is": "H on metal", "hydrogen": [{"nearest_O_Å": 2.434, "its_metals": "In at 1.74 Å (5 O)", "Bader_charge_e": -0.37}], "trapped_electrons": {"of_the_highest_filled_level": "In with 4 O has 21% (and gains 0.71 e), In with 4 O has 14% (and gains 0.48 e)", "closest_of_those_metals": "In–In at 2.78 Å, against 3.59 in the perfect film"}, "from_the_chosen_site_Å": 2.01, "film's_change": {"furthest_move": "In by 0.79 Å", "move_over_0.5_Å": "1 In", "bonds_broken": "1 In–O"}, "atoms_within_3.5_Å_xyz": "H 0.00 0.00 0.00; In -0.71 0.18 -1.58; O -1.16 0.35 2.11; O -2.39 1.14 -0.41; O 1.25 1.18 -2.07; In -2.50 -0.85 0.77; O 0.79 -1.36 -2.26; W 0.25 1.37 2.46; O 1.71 1.91 1.35; O 2.63 -1.31 0.33; O -0.63 2.78 0.99; Zn 2.25 2.05 -0.66; Zn 1.87 -2.55 -1.05; In -1.00 -3.18 0.82", "H's_wavenumbers_cm⁻¹": [1700, 758, 482], "trapped_electrons'_Kohn–Sham_level_eV": {"r²SCAN": -1.17, "HSE06": -1.83, "DD-PBE0": -2.54, "HISS": -2.37, "HSE06, relaxed": -1.83}, "formation_energy_eV": {"r²SCAN": 3.6, "HSE06": 3.17, "DD-PBE0": 2.85, "HISS": 3.2, "HSE06, relaxed": 3.14}, "of_which_the_images'_correction_in_r²SCAN_eV": 0.06, "to_add_for_a_free_energy_eV": {"for its O, against 0.2 bar of O₂": {"100 °C": -0.39}, "for its H, against 0.05 bar of H₂": {"100 °C": 0.29}, "note": "Those two gases can't be in equilibrium together. In H₂, water sets a far lower potential for O, which wasn't calculated."}}], "level_(+1/−1)_from_the_conduction_edge_eV": {"r²SCAN": 0.05, "HSE06": -0.18, "DD-PBE0": -0.52, "HISS": -0.48, "HSE06, relaxed": -0.19}, "that_level_with_the_lower_forms_one_hop_away_eV": {"r²SCAN": 0.55, "HSE06": 0.41, "DD-PBE0": 0.06, "HISS": 0.09, "HSE06, relaxed": 0.39}, "stable_charge_at_the_conduction_edge,_before_any_hop": {"r²SCAN": "+1", "HSE06": "−1", "DD-PBE0": "−1", "HISS": "−1", "HSE06, relaxed": "−1"}, "those_methods_agree_on_it": false, "formation_energy_of_this_site's_vacancy_with_no_H,_before_any_settling_elsewhere,_by_charge_eV": {"+2": {"r²SCAN": 4.78, "HSE06": 4.99, "DD-PBE0": 5.7, "HISS": 6.08, "HSE06, relaxed": 5.01}, "0": {"r²SCAN": 3.07, "HSE06": 2.77, "DD-PBE0": 2.79, "HISS": 3.15, "HSE06, relaxed": 2.77}}, "energy_of_filling_it_from_H₂,_for_each_H,_with_electrons_at_the_conduction_edge_eV": {"from charge 0 to +1": {"r²SCAN": 0.43, "HSE06": 0.76, "DD-PBE0": 1.09, "HISS": 1.02, "HSE06, relaxed": 0.76}, "from charge +2 to +1": {"r²SCAN": -1.29, "HSE06": -1.47, "DD-PBE0": -1.82, "HISS": -1.91, "HSE06, relaxed": -1.48}}, "notes": ["At charge 0, in r²SCAN, the highest filled level lies over the conduction edge or within 0.6 eV of it, so in a larger cell the band may take its electrons.", "In HSE06, DD-PBE0, HISS and relaxed HSE06, the other charge is the stable one after that hop."], "note_on_the_runs": "A run of rough relaxations has up to four, with the time of all and the steps of the longest.", "run_times": ["rough r²SCAN relaxations of a search, in our DFT code, 39 runs (155 atoms): 78 to 2,733 s each on 4 vCPUs (AMD EPYC, Intel Xeon).", "relaxations with a learned potential, and not DFT, 2 runs (155 atoms): 6 s each on one shared H100.", "r²SCAN relaxation and single point, in our DFT code, 4 runs (155 atoms): 480 to 598 s each on 8 vCPUs (Intel Xeon).", "single points in HSE06, DD-PBE0, HISS, with the search for lower states, in our DFT code, 3 runs (155 atoms): 624 to 3,641 s each on 16 vCPUs (AMD EPYC).", "HSE06 relaxation and single point, in our DFT code, 3 runs (155 atoms): 500 to 1,334 s each on 16 vCPUs (AMD EPYC, Intel Xeon).", "r²SCAN force constants by finite differences, in our DFT code, 3 runs (155 atoms): 152 to 429 s each on 8 vCPUs (AMD EPYC, Intel Xeon).", "the molecule O₂ in each method, in our DFT code (2 atoms): 59 s on one H200.", "the molecule H₂ in each method, in our DFT code (2 atoms): 42 s on one H200.", "single points in HSE06, DD-PBE0, HISS, with the search for lower states, in our DFT code (155 atoms): 58 s on one H100.", "HSE06 relaxation and single point, in our DFT code (155 atoms): 25 s on one H100.", "single points in r²SCAN, HSE06, DD-PBE0, HISS, with the search for lower states, in our DFT code (155 atoms): 127 s on one H100.", "single points in HSE06, with the search for lower states, in our DFT code (155 atoms): 38 s on one H100."]}